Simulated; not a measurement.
{"formula": "Ba6RhSn2", "space_group": "P2_1/c", "property": "electric field gradients and quadrupole couplings", "method": {"name": "r²SCAN", "program": "dft", "known_error": "In our tests on 74 crystals, none a known magnet or with a U, 83 quadrupole couplings lay typically 10% from the measured ones, but small ones can be far off, and in four salts with nearly degenerate d orbitals Fe's Mössbauer splittings were mostly 1.6 to 3 times too large."}, "notes": ["The gradients are for atoms at rest. Vzz is the tensor's principal value of largest size. A coupling is the size of eQVzz/h, for the isotope's tabulated quadrupole moment Q (Stone, IAEA, INDC(NDS)-0833, 2021). A site's number counts its element's sites in the structure's order.", "Spin–orbit coupling is left out, which can move the gradients at and beside Sn. In our tests it moved some heavy elements' by next to nothing, and Bi's in Bi₂Se₃ by over half.", "The gradients are those of the magnetic state, whose order, uneven filling of the orbitals or slight distortion can give a site a gradient or an asymmetry that the structure's symmetry forbids. Where it makes a site's atoms differ, the largest is given. An NQR line leaves out the hyperfine field of that order, which would split it.", "The remaining notes are on the crystal's structure and ground state.", "r²SCAN can give a metal moments that are too large, or that the real one lacks, and can choose the wrong order."], "caution": "Some of these results are doubtful; see the notes after them.", "values": {"sites": {"Ba1": {"Vzz_1e21_V_per_m2": -9.23, "asymmetry": 0.24, "Vzz_axis": "at 80° to its shortest bond (to Rh)", "isotope": "137Ba", "quadrupole_coupling_size_MHz": 52.7, "highest_NQR_line_MHz": 26.6}, "Ba2": {"Vzz_1e21_V_per_m2": 9.13, "asymmetry": 0.21, "Vzz_axis": "at 52° to its shortest bond (to Rh)", "isotope": "137Ba", "quadrupole_coupling_size_MHz": 52.1, "highest_NQR_line_MHz": 26.2}, "Ba3": {"Vzz_1e21_V_per_m2": 7.1, "asymmetry": 0.9, "Vzz_axis": "towards a neighbouring Rh", "isotope": "137Ba", "quadrupole_coupling_size_MHz": 40.5, "highest_NQR_line_MHz": 22.9}, "Rh": {"Vzz_1e21_V_per_m2": -1.59, "asymmetry": 0.93}, "Sn": {"Vzz_1e21_V_per_m2": 4.41, "asymmetry": 0.69}}}, "structure": {"cell": {"a": 8.038, "b": 8.763, "c": 13.989, "beta": 124.6}, "sites": [["Ba", "4e", 0.1498, 0.0285, 0.2479], ["Ba", "4e", 0.2311, 0.6989, 0.0532], ["Ba", "4e", 0.3567, 0.1772, 0.0514], ["Rh", "2a", 0, 0, 0], ["Sn", "4e", 0.2724, 0.083, 0.7493]], "relaxed_in": "r²SCAN", "starting_structure": "a calculated one from the Alexandria database"}, "ground_state": {"method": "r²SCAN", "program": "dft", "energy_above_hull_meV_per_atom": 33, "magnetic_order": "ferromagnetic", "kind_of_order_is_decided_in_this_method": false}, "notes_on_the_results": {"notes": ["At Rh and Sn, a coarser mesh of k-points may change the gradient by up to a quarter, or by 0.04 × 10²¹ V/m² where it is small.", "Where the asymmetry is near 1, Vzz's sign and axis say little.", "The remaining notes are on the crystal's structure and ground state.", "The magnetic order is undecided, since a rougher run with opposed spins, which are slight within the atomic spheres, ended near or below parallel spins and wasn't followed up."]}, "run_times": {"this_property": ["r²SCAN single point with electric field gradients, 2 runs (18 atoms, spin-polarised): 48 s (120 k-points) and 6.7 min (252 k-points) on 16 vCPUs."]}}